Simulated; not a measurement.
{"material": "amorphous Si₁O₁.₂₂N₀.₅₂ on monolayer MoS₂", "family": "amorphous insulators on monolayer channels", "design": {"channel": "MoS2", "host": "Si", "guest": null, "share": 0.3, "nitrogen": 0.3}, "what": "one periodic stack of amorphous Si₁O₁.₂₂N₀.₅₂ and monolayer MoS₂, with two interfaces", "formula": "Mo12H8N26O61S24Si48", "method": "A stack is periodic, with one perfect trigonal prismatic sheet of 12 formula units between the two faces of a film of the insulator. The film was melted and quenched alone by the learned potential PET-MAD, with every mass set to 25 u, and four hydrogens on each face, which extra anions balance (two H₂O in an oxide). Restraints kept it within 21 Å, the anions apart, and each hydrogen on an anion near its face. That potential, with D3's dispersion, laid the sheet on the film and set the stack's height. Then r²SCAN+rVV10 relaxed its atoms for up to about eight steps at Γ, and r²SCAN at one other k-point lined up the sheet and the film's middle by the potentials at their atoms. The insulator's edges are medians over 6 cells of the glass alone, which PET-MAD quenched and r²SCAN relaxed. They are from PBE0 with 1/ε∞ of exact exchange, in one snapshot of PET-MAD's zero-point and 300 K vibrations. The sheet is cut from the 2H crystal, as r²SCAN+rVV10 relaxes that. Its edges are the free sheet's in HSE06, each moved as spin–orbit coupling moves r²SCAN's. The code is our DFT code, but for the crystal, the spin–orbit shifts and the glass's ε∞, which are VASP's.", "check_against_measurements": {"summary": "This method failed its check, against 20 barriers for holes by photoemission on MoS₂ and WS₂ of one or more layers. A change of insulator was 1.31 eV off (root mean square), where 0.5 was allowed and predicting no change gives 1.28. The values were 1.0 eV off, and the worst, one each of TiO₂ and ZnO, 2.5 eV. Three changes of channel on silica were 0.95 eV off, against 0.57. Six conduction edges by internal photoemission were from 0.4 eV too low to 1.4 eV too high. These figures are from before hydrogen was tethered to the anions in the melt. The channel's gap, which the barrier for electrons subtracts, is unchecked, as are the density, the permittivity and the bonds.", "properties": {}}, "caveats": ["The barriers rest on the dipoles of the film's faces, which the potential and the assumed amount of hydrogen set, and the standard errors leave that out. The potential feels no long-range field, and nothing keeps a film unpolarised. So a stack's barriers are for the film's middle, between faces whose own can differ by 2 eV. An insulator that is grown on a sheet may meet it quite differently, and its screening of the sheet's gap isn't included.", "A stack has a gap if r²SCAN gives it over 0.3 eV at its one k-point. The others are averaged in, and the mean is unsound if they are the majority.", "By our own rule, a cell is partly crystallised if its cations' strongest Bragg peak is over half a perfect crystal's. Glassy ones have 0.15 to 0.4 of it, and some lie between.", "The hybrid's gaps of these glasses can miss those of real films by about 2 eV either way. Silica's is 9.9 eV against a measured 8.9 (Afanas'ev and Stesmans, 2000).", "The quick quench leaves defects in some films, such as molecules of water, or silicon with under four anions."], "against_photoemission": "This very pair wasn't compared. In the check's SiO₂ on monolayer MoS₂, the insulator's conduction edge over the channel's valence edge is 1.41 eV above one group's measured value. In the check's SiO₂ on multilayer MoS₂, the insulator's conduction edge over the channel's valence edge is 0.97 eV above one group's measured value. Nitrogen moves the valence edge, and this design may miss by another amount.", "this_stack": {"electron_barrier_ev": 3.874, "hole_barrier_ev": 0.612, "r2scan_gap_at_one_k_point_ev": 0.486}, "mean_of_all_stacks": {"electron_barrier_ev": 2.7, "hole_barrier_ev": 1.786, "percent_with_a_gap": 62.5}, "partly_crystallised": false, "strongest_bragg_peak_of_the_cations": 0.18, "closest_pair_across_without_hydrogen": {"atoms": "S–N", "angstrom": 1.68}, "hydrogens_on_no_anion": 0, "oxygens_with_two_or_more_hydrogens": 0, "silicons_with_under_four_anions": 4, "quench_ps": 13.8, "structure_from_learned_potential": {"lattice_angstrom": [[11.0, 0.0, 0.0], [-5.5, 9.526, 0.0], [0.0, 0.0, 28.341]], "sites_fractional": [["Mo", 0.1599, 0.66, 0.0556], ["S", 0.8269, 0.327, 0.0007], ["S", 0.8265, 0.326, 0.1105], ["Mo", 0.328, 0.993, 0.0565], ["S", 0.9929, 0.6605, 0.0013], ["S", 0.9934, 0.6587, 0.111], ["Mo", 0.1602, 0.1596, 0.0563], ["S", 0.8272, 0.8272, 0.0018], ["S", 0.8257, 0.827, 0.1116], ["Mo", 0.3263, 0.4931, 0.0554], ["S", 0.9934, 0.159, 0.0014], ["S", 0.9933, 0.1609, 0.1109], ["Mo", 0.4937, 0.8273, 0.0558], ["S", 0.1594, 0.4934, 0.0005], ["S", 0.159, 0.4933, 0.1101], ["Mo", 0.4943, 0.3265, 0.0558], ["S", 0.1603, 0.9914, 0.0027], ["S", 0.161, 0.9938, 0.1115], ["Mo", 0.6606, 0.6604, 0.0563], ["S", 0.3266, 0.3253, 0.0009], ["S", 0.3279, 0.3275, 0.1106], ["Mo", 0.826, 0.9929, 0.0564], ["S", 0.4944, 0.6604, 0.0007], ["S", 0.4926, 0.6604, 0.1096], ["Mo", 0.6604, 0.1597, 0.0553], ["S", 0.3266, 0.8271, 0.001], ["S", 0.3262, 0.8256, 0.1107], ["Mo", 0.8265, 0.4928, 0.0559], ["S", 0.4928, 0.1593, 0.0009], ["S", 0.4954, 0.1607, 0.1104], ["Mo", 0.9925, 0.8258, 0.0569], ["S", 0.6606, 0.4938, 0.0012], ["S", 0.6602, 0.4931, 0.1107], ["Mo", 0.9927, 0.3263, 0.0556], ["S", 0.6611, 0.9932, 0.0007], ["S", 0.6601, 0.9947, 0.1104], ["O", 0.2349, 0.3673, 0.6061], ["Si", 0.5917, 0.6794, 0.5528], ["Si", 0.8818, 0.8201, 0.8382], ["Si", 0.0701, 0.3791, 0.4905], ["Si", 0.3091, 0.3861, 0.5549], ["O", 0.1693, 0.9523, 0.3206], ["Si", 0.0526, 0.9954, 0.3396], ["O", 0.7547, 0.9456, 0.3658], ["O", 0.5973, 0.2069, 0.6473], ["O", 0.8318, 0.6826, 0.2508], ["N", 0.8997, 0.3155, 0.5895], ["Si", 0.2508, 0.0814, 0.8837], ["O", 0.5555, 0.5919, 0.7409], ["O", 0.6191, 0.3415, 0.3951], ["N", 0.9354, 0.216, 0.5024], ["O", 0.0628, 0.5674, 0.6119], ["O", 0.8999, 0.5062, 0.292], ["O", 0.4901, 0.9646, 0.8105], ["O", 0.0138, 0.8101, 0.8157], ["O", 0.076, 0.3785, 0.6703], ["Si", 0.6308, 0.0942, 0.674], ["Si", 0.2769, 0.3048, 0.312], ["Si", 0.0855, 0.8476, 0.6426], ["Si", 0.329, 0.9309, 0.8156], ["O", 0.5948, 0.296, 0.55], ["Si", 0.4321, 0.2212, 0.8024], ["Si", 0.7833, 0.1135, 0.4701], ["O", 0.797, 0.9797, 0.453], ["N", 0.5805, 0.795, 0.5905], ["O", 0.2029, 0.8052, 0.5095], ["Si", 0.8151, 0.894, 0.4091], ["O", 0.5907, 0.0893, 0.7286], ["Si", 0.5543, 0.1474, 0.5229], ["Si", 0.0468, 0.2894, 0.3297], ["N", 0.7643, 0.7416, 0.5717], ["N", 0.9754, 0.9038, 0.3917], ["O", 0.4086, 0.0326, 0.5454], ["N", 0.8647, 0.5531, 0.5532], ["O", 0.9291, 0.6266, 0.3729], ["N", 0.2877, 0.9522, 0.8729], ["N", 0.4848, 0.5069, 0.5631], ["Si", 0.2058, 0.6843, 0.6352], ["N", 0.3218, 0.6314, 0.6531], ["O", 0.8927, 0.1752, 0.3091], ["Si", 0.8051, 0.0042, 0.3129], ["O", 0.2946, 0.5081, 0.21], ["O", 0.6776, 0.8612, 0.765], ["N", 0.7765, 0.1283, 0.7958], ["N", 0.1737, 0.6334, 0.4285], ["N", 0.9527, 0.6761, 0.4645], ["Si", 0.695, 0.7223, 0.7614], ["Si", 0.9112, 0.7267, 0.4114], ["O", 0.9299, 0.7186, 0.6333], ["O", 0.5177, 0.2463, 0.3134], ["O", 0.8804, 0.808, 0.8946], ["Si", 0.2726, 0.8877, 0.5586], ["O", 0.1199, 0.0635, 0.909], ["Si", 0.2461, 0.4483, 0.656], ["Si", 0.2897, 0.7201, 0.3819], ["Si", 0.7598, 0.8795, 0.6011], ["N", 0.1718, 0.6915, 0.331], ["Si", 0.2596, 0.8707, 0.3274], ["O", 0.9163, 0.947, 0.3011], ["O", 0.2228, 0.405, 0.4016], ["O", 0.5885, 0.2359, 0.8012], ["O", 0.6638, 0.959, 0.2825], ["N", 0.6416, 0.4086, 0.2397], ["Si", 0.1091, 0.4541, 0.4148], ["N", 0.1248, 0.1761, 0.3402], ["N", 0.4076, 0.6715, 0.3761], ["O", 0.8006, 0.1579, 0.6677], ["O", 0.6846, 0.5203, 0.3251], ["O", 0.8048, 0.8957, 0.6554], ["Si", 0.9134, 0.32, 0.6515], ["O", 0.6895, 0.4919, 0.6234], ["O", 0.5392, 0.9348, 0.6555], ["O", 0.8388, 0.4083, 0.673], ["O", 0.585, 0.7166, 0.4975], ["N", 0.0171, 0.4137, 0.3613], ["O", 0.3247, 0.0585, 0.7869], ["O", 0.4745, 0.5134, 0.4333], ["N", 0.6505, 0.5121, 0.4936], ["O", 0.2142, 0.4033, 0.5159], ["O", 0.1623, 0.9118, 0.592], ["Si", 0.6136, 0.106, 0.7847], ["N", 0.376, 0.2313, 0.8586], ["O", 0.2196, 0.7776, 0.7949], ["O", 0.3901, 0.92, 0.2881], ["O", 0.8433, 0.0375, 0.5797], ["O", 0.4572, 0.1418, 0.2215], ["N", 0.4157, 0.4053, 0.349], ["N", 0.7504, 0.7201, 0.4231], ["O", 0.8961, 0.9704, 0.8224], ["Si", 0.1039, 0.6651, 0.4784], ["O", 0.8326, 0.7702, 0.7276], ["N", 0.6841, 0.1039, 0.5217], ["Si", 0.4876, 0.266, 0.2582], ["O", 0.9254, 0.0423, 0.7333], ["O", 0.1865, 0.3843, 0.2951], ["Si", 0.678, 0.3754, 0.6608], ["Si", 0.8115, 0.6284, 0.5949], ["Si", 0.97, 0.4852, 0.5662], ["N", 0.5638, 0.7837, 0.1928], ["Si", 0.6148, 0.6207, 0.46], ["Si", 0.454, 0.7932, 0.6231], ["O", 0.7374, 0.6948, 0.8139], ["Si", 0.0459, 0.6964, 0.7879], ["N", 0.4778, 0.8353, 0.2077], ["O", 0.7352, 0.1736, 0.4252], ["Si", 0.8218, 0.0069, 0.7794], ["O", 0.3396, 0.4094, 0.6916], ["Si", 0.0031, 0.5592, 0.3383], ["O", 0.3374, 0.891, 0.3791], ["Si", 0.4225, 0.6567, 0.2241], ["O", 0.5816, 0.3889, 0.7015], ["O", 0.3404, 0.273, 0.2642], ["N", 0.3202, 0.7949, 0.5938], ["Si", 0.5578, 0.3793, 0.3487], ["Si", 0.6669, 0.2742, 0.4361], ["Si", 0.817, 0.5369, 0.4945], ["Si", 0.9103, 0.9184, 0.6982], ["O", 0.4132, 0.3311, 0.7704], ["Si", 0.4984, 0.8698, 0.2706], ["Si", 0.4712, 0.4299, 0.7238], ["Si", 0.7692, 0.5321, 0.2766], ["Si", 0.5271, 0.392, 0.5334], ["O", 0.1678, 0.779, 0.6702], ["Si", 0.8402, 0.1692, 0.5543], ["O", 0.4442, 0.7004, 0.2794], ["O", 0.0622, 0.9523, 0.6772], ["Si", 0.3872, 0.5154, 0.3873], ["O", 0.7945, 0.395, 0.4675], ["O", 0.5294, 0.1787, 0.4684], ["N", 0.0561, 0.5172, 0.5143], ["O", 0.3552, 0.2773, 0.531], ["H", 0.66, 0.4204, 0.2046], ["H", 0.2389, 0.4526, 0.2373], ["H", 0.8611, 0.7684, 0.2684], ["H", 0.3667, 0.0582, 0.2215], ["H", 0.8297, 0.1875, 0.824], ["H", 0.2356, 0.8658, 0.8934], ["H", 0.3745, 0.3199, 0.8669], ["H", 0.9583, 0.8945, 0.9081]]}, "structure_after_r2scan": {"lattice_angstrom": [[11.0, 0.0, 0.0], [-5.5, 9.526, 0.0], [0.0, 0.0, 28.341]], "sites_fractional": [["Mo", 0.1518, 0.7194, 0.0686], ["S", 0.8189, 0.385, 0.0137], ["S", 0.818, 0.3852, 0.124], ["Mo", 0.3174, 0.0529, 0.0689], ["S", 0.9853, 0.7199, 0.0136], ["S", 0.9852, 0.718, 0.1241], ["Mo", 0.1516, 0.2181, 0.0695], ["S", 0.8198, 0.8864, 0.0137], ["S", 0.82, 0.8863, 0.1248], ["Mo", 0.315, 0.549, 0.0697], ["S", 0.9848, 0.2176, 0.0142], ["S", 0.9845, 0.2182, 0.1245], ["Mo", 0.485, 0.8895, 0.07], ["S", 0.1514, 0.5513, 0.0138], ["S", 0.1486, 0.5526, 0.124], ["Mo", 0.4856, 0.3871, 0.0679], ["S", 0.1507, 0.0522, 0.0149], ["S", 0.1519, 0.052, 0.1249], ["Mo", 0.6563, 0.72, 0.0691], ["S", 0.3165, 0.3848, 0.0135], ["S", 0.3197, 0.3836, 0.1239], ["Mo", 0.8177, 0.0513, 0.0694], ["S", 0.4851, 0.7198, 0.0158], ["S", 0.4874, 0.7193, 0.1218], ["Mo", 0.6522, 0.219, 0.0687], ["S", 0.3187, 0.8868, 0.0137], ["S", 0.3151, 0.8874, 0.1241], ["Mo", 0.8186, 0.5517, 0.0686], ["S", 0.4849, 0.2187, 0.0132], ["S", 0.4857, 0.2218, 0.123], ["Mo", 0.9853, 0.8861, 0.0694], ["S", 0.6535, 0.5535, 0.013], ["S", 0.6528, 0.5513, 0.1236], ["Mo", 0.9846, 0.3849, 0.069], ["S", 0.6515, 0.0516, 0.0141], ["S", 0.6528, 0.0548, 0.125], ["O", 0.2391, 0.3541, 0.6037], ["Si", 0.5954, 0.6677, 0.5495], ["Si", 0.8898, 0.8157, 0.8358], ["Si", 0.0743, 0.365, 0.4879], ["Si", 0.3133, 0.3728, 0.5525], ["O", 0.1724, 0.9344, 0.3157], ["Si", 0.0547, 0.977, 0.335], ["O", 0.7541, 0.9248, 0.3596], ["O", 0.6, 0.1964, 0.6425], ["O", 0.8302, 0.6636, 0.2462], ["N", 0.9031, 0.3023, 0.5859], ["Si", 0.2624, 0.0618, 0.8821], ["O", 0.5635, 0.5812, 0.7389], ["O", 0.6248, 0.3324, 0.3928], ["N", 0.9383, 0.2016, 0.4989], ["O", 0.0642, 0.553, 0.6091], ["O", 0.8999, 0.4891, 0.2882], ["O", 0.4973, 0.9504, 0.8042], ["O", 0.0216, 0.804, 0.8139], ["O", 0.0788, 0.3646, 0.6675], ["Si", 0.6326, 0.0835, 0.6695], ["Si", 0.2783, 0.2863, 0.3096], ["Si", 0.0893, 0.8352, 0.639], ["Si", 0.3373, 0.9177, 0.8102], ["O", 0.5993, 0.2828, 0.5464], ["Si", 0.4354, 0.2075, 0.7989], ["Si", 0.7865, 0.0997, 0.4663], ["O", 0.8017, 0.9681, 0.4471], ["N", 0.5837, 0.7829, 0.5874], ["O", 0.205, 0.7919, 0.5055], ["Si", 0.8159, 0.8776, 0.404], ["O", 0.5905, 0.0808, 0.7239], ["Si", 0.5567, 0.1337, 0.5193], ["Si", 0.045, 0.269, 0.327], ["N", 0.7676, 0.7296, 0.5688], ["N", 0.9747, 0.8852, 0.3862], ["O", 0.4112, 0.0197, 0.5421], ["N", 0.8691, 0.5417, 0.5499], ["O", 0.9313, 0.6105, 0.3691], ["N", 0.3009, 0.9358, 0.8685], ["N", 0.4883, 0.4947, 0.5594], ["Si", 0.2084, 0.671, 0.6315], ["N", 0.3243, 0.6186, 0.6496], ["O", 0.8932, 0.1554, 0.3044], ["Si", 0.8073, 0.9838, 0.307], ["O", 0.2487, 0.484, 0.2137], ["O", 0.6857, 0.8531, 0.762], ["N", 0.7824, 0.1202, 0.7905], ["N", 0.1741, 0.616, 0.4249], ["N", 0.9545, 0.6612, 0.4607], ["Si", 0.7026, 0.7136, 0.7589], ["Si", 0.9121, 0.7102, 0.4076], ["O", 0.9332, 0.7063, 0.6306], ["O", 0.5212, 0.2308, 0.312], ["O", 0.8881, 0.8032, 0.8924], ["Si", 0.275, 0.8741, 0.5546], ["O", 0.1406, 0.038, 0.9144], ["Si", 0.2499, 0.4362, 0.6533], ["Si", 0.2907, 0.7025, 0.3785], ["Si", 0.7627, 0.8667, 0.5983], ["N", 0.1726, 0.6721, 0.3269], ["Si", 0.2608, 0.851, 0.3232], ["O", 0.9204, 0.9292, 0.2953], ["O", 0.2225, 0.3885, 0.3979], ["O", 0.5919, 0.2228, 0.7985], ["O", 0.6677, 0.9351, 0.2741], ["N", 0.6396, 0.39, 0.2373], ["Si", 0.1085, 0.4368, 0.4117], ["N", 0.1247, 0.1574, 0.3366], ["N", 0.4087, 0.6552, 0.3719], ["O", 0.8026, 0.1454, 0.6644], ["O", 0.6858, 0.506, 0.3219], ["O", 0.8072, 0.883, 0.6528], ["Si", 0.9166, 0.3072, 0.6481], ["O", 0.6927, 0.4805, 0.62], ["O", 0.5397, 0.9243, 0.6512], ["O", 0.8418, 0.3953, 0.6696], ["O", 0.5886, 0.7047, 0.4941], ["N", 0.0152, 0.3942, 0.3582], ["O", 0.329, 0.0449, 0.7829], ["O", 0.4745, 0.4987, 0.4307], ["N", 0.6528, 0.4986, 0.4904], ["O", 0.2183, 0.389, 0.513], ["O", 0.1649, 0.898, 0.5881], ["Si", 0.6188, 0.0958, 0.7796], ["N", 0.375, 0.2132, 0.855], ["O", 0.2226, 0.7646, 0.7908], ["O", 0.3941, 0.8979, 0.2843], ["O", 0.8459, 0.0247, 0.5768], ["O", 0.4588, 0.1169, 0.2224], ["N", 0.4162, 0.3883, 0.3464], ["N", 0.7515, 0.7047, 0.4194], ["O", 0.9054, 0.9656, 0.8194], ["Si", 0.1056, 0.6507, 0.4749], ["O", 0.8406, 0.761, 0.7253], ["N", 0.6866, 0.0898, 0.5178], ["Si", 0.4886, 0.2463, 0.2569], ["O", 0.9341, 0.0331, 0.7299], ["O", 0.1862, 0.3657, 0.2929], ["Si", 0.6817, 0.3639, 0.6572], ["Si", 0.8159, 0.617, 0.5917], ["Si", 0.9729, 0.4722, 0.5628], ["N", 0.5139, 0.7236, 0.1803], ["Si", 0.616, 0.6065, 0.4568], ["Si", 0.4563, 0.781, 0.6194], ["O", 0.7455, 0.6893, 0.8119], ["Si", 0.0487, 0.6861, 0.7865], ["N", 0.437, 0.8034, 0.2053], ["O", 0.7383, 0.1607, 0.4216], ["Si", 0.8303, 0.9997, 0.7757], ["O", 0.3452, 0.3998, 0.6893], ["Si", 0.0031, 0.5404, 0.3348], ["O", 0.3382, 0.8732, 0.3747], ["Si", 0.3823, 0.6322, 0.2226], ["O", 0.5865, 0.3772, 0.6986], ["O", 0.341, 0.2531, 0.2618], ["N", 0.3217, 0.7795, 0.5893], ["Si", 0.5602, 0.3658, 0.3464], ["Si", 0.6703, 0.2611, 0.4333], ["Si", 0.8193, 0.5236, 0.4914], ["Si", 0.9161, 0.9078, 0.6947], ["O", 0.4182, 0.3197, 0.7677], ["Si", 0.5004, 0.8445, 0.2653], ["Si", 0.4771, 0.4194, 0.721], ["Si", 0.7687, 0.5147, 0.2735], ["Si", 0.5302, 0.3784, 0.5304], ["O", 0.1722, 0.7673, 0.6665], ["Si", 0.8425, 0.1551, 0.5508], ["O", 0.4498, 0.675, 0.275], ["O", 0.0675, 0.9414, 0.6734], ["Si", 0.3877, 0.4995, 0.3844], ["O", 0.7968, 0.3803, 0.4653], ["O", 0.5313, 0.1648, 0.4648], ["N", 0.0599, 0.5039, 0.5109], ["O", 0.3585, 0.2622, 0.5296], ["H", 0.6548, 0.4052, 0.2021], ["H", 0.2107, 0.4288, 0.2443], ["H", 0.8655, 0.7509, 0.2634], ["H", 0.4033, 0.0237, 0.235], ["H", 0.8535, 0.2088, 0.8071], ["H", 0.2488, 0.847, 0.8879], ["H", 0.3701, 0.2997, 0.8639], ["H", 0.9718, 0.8831, 0.9066]]}, "definitions": "The barrier for holes is the channel's valence edge less the insulator's, and that for electrons is the insulator's conduction edge less the channel's. By our own rule, the glass's valence edge passes over one filled level for every 20 anions, which in oxides usually puts it 0.2 to 0.7 eV under the highest, and with nitrogen can put it further. Its conduction edge passes over up to as many empty levels that are spread over fewer than ten atoms.", "run_times": ["r²SCAN and HSE06 on the channel in our DFT code, 2 runs (3 to 12 atoms): 8 to 30 s each on 16 vCPUs (AMD EPYC, Intel Xeon).", "melt, quench and vibrations of the glass with PET-MAD, 6 runs (118 atoms): 2,823 to 2,901 s each on 4 vCPUs (AMD EPYC).", "r²SCAN relaxation of the glass in our DFT code, 6 runs (118 atoms): 81 to 374 s each on 16 vCPUs (AMD EPYC, Intel Xeon).", "levels of the glass in our DFT code, once with HSE06 and twice with dielectric-dependent PBE0, 6 runs (118 atoms): 159 to 203 s each on 16 vCPUs (AMD EPYC).", "melt and quench of the film with PET-MAD, 16 runs (143 atoms): 2,606 to 3,207 s each on 4 vCPUs (AMD EPYC).", "relaxation of the sheet on the film with PET-MAD and D3, 16 runs (179 atoms): 239 to 822 s each on 4 vCPUs (AMD EPYC, Intel Xeon).", "r²SCAN+rVV10 relaxation of the stack in our DFT code, 16 runs (179 atoms): 53 to 170 s each on 16 vCPUs (AMD EPYC, Intel Xeon)."]}